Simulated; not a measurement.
{"material": "Cu(001) on TaN(10−11) (ε-TaN structure)", "family": "metal films on conducting carbides and nitrides", "design": {"metal": "Cu(001)", "substrate": "epsilon-TaN(10-11)"}, "interface": "Cu(001) on TaN(10−11) (ε-TaN structure)", "metal_structure": "fcc", "model": "A clean film on a clean face, at 0 K. It is strained to a common cell with at least six of its atoms to a layer, and never to a smaller one or a multiple of that, even where the two lattices match, so it usually meets the face at many different sites. The work of adhesion is the work to part them, or twice the metal's surface energy if that is less. The contact angle follows from it by the Young–Dupré equation.", "method": "r²SCAN+rVV10 with PAW at 450 eV, in the DFT code. The learned potential PET-MAD searched for the face's reconstruction and the film's placing, and DFT relaxed the lowest that it found, with the ceramic's lower half held and the film's outer layers rigid. There is no dipole correction. Each material's crystal and surface energy, and an insulator's band edges, were calculated once beforehand, and aren't among this design's timed runs.", "check_against_measurements": {"summary": "The work of adhesion was compared with published wetting, mostly read at second hand (Samsonov 1980, Xiao 1996, Nicholas 1998, Frage 2002, and others). Nearly all is of liquid drops, whose works were divided by 0.78, the median ratio of the liquids' measured tensions to the calculated surface energies. Only six pairs on these crystals were scored, too few for a verdict. Changes between Ag, Cu, Co and Ni on TiN were 0.89 J/m² off, against 1.68 for predicting none. The one change of substrate was 2.7 J/m² off, against a single doubtful angle for Co on ZrN, so the least change is supported only for a change of metal. On TiN and TiC, Ag, Cu, Co and Sn came out 0.5 to 1.2 J/m² too high. Pairs that reacted in the laboratory or were disputed were left out, though some are allowed here, such as Co on TiC. The angle was not scored, and the height is unchecked. Those six are all on the rock salt structure. Two that were found later, Cu on Mo₂C and Ag on Ti₂SnC, were missed by 0.1 and 0.2 J/m². The second was calculated to wet fully, so its value is just twice silver's surface energy. The other structures are unchecked, as are films of Sb, Bi and compounds.", "properties": {"work of adhesion": {"bar": "missed, with an error in a change of 1.30 J/m² where at most 0.45 was allowed, on 4 independent changes where 8 were needed", "least_change_taken_as_resolved": "1.5 J/m²"}}}, "work_of_adhesion_J_per_m2": 2.75, "work_to_part_J_per_m2": 2.75, "work_to_part_before_sides_relax_J_per_m2": 3.09, "work_to_part_by_PET_MAD_J_per_m2": 2.17, "given_back_as_sides_relax_J_per_m2": {"film": 0.17, "ceramic": 0.18}, "contact_angle_degrees": 69, "metal_surface_energy_J_per_m2": 2.02, "ceramic_surface_energy_mean_of_both_faces_J_per_m2": 2.94, "first_layer_above_highest_ceramic_atom_angstrom": 1.6, "first_layer_to_nearest_ceramic_atom": {"Cu–N": {"least_angstrom": 1.91, "mean_angstrom": 2.57, "film_atoms": 13, "film_atoms_near_the_least": 5, "near_means_within_angstrom": 0.35}, "Cu–Ta": {"least_angstrom": 2.48, "mean_angstrom": 2.75, "film_atoms": 13, "film_atoms_near_the_least": 10, "near_means_within_angstrom": 0.35}}, "in_the_top_angstrom_of_a_cell_of_the_bare_face": "2 N and 2 Ta", "area_angstrom2": 83.3, "film_principal_strains": [0.0576, -0.0444], "angle_as_laid_between_film_shortest_in_plane_bond_and_face_shortest_repeat_degrees": 39.5, "k_mesh": [4, 2, 1], "crystals": ["TaN is indexed in P-62m, with a = 5.189 Å, c = 2.904 Å, as DFT relaxed it. It started from the Crystallography Open Database's entry 2106407, which PET-MAD relaxed first."], "structure_relaxed_by_PET_MAD": {"cell_angstrom": [[-3.682, -4.669, 0.0], [10.474, -9.338, 0.0], [0.0, 0.0, 27.103]], "elements": ["N", "N", "N", "Ta", "Ta", "Ta", "Ta", "Ta", "Ta", "N", "N", "N", "Ta", "Ta", "Ta", "N", "N", "N", "N", "N", "N", "Ta", "Ta", "Ta", "Ta", "Ta", "Ta", "N", "N", "N", "Ta", "Ta", "Ta", "N", "N", "N", "N", "N", "N", "Ta", "Ta", "Ta", "Ta", "Ta", "Ta", "N", "N", "N", "Ta", "Ta", "Ta", "N", "N", "N", "N", "N", "N", "Ta", "Ta", "Ta", "Ta", "Ta", "Ta", "N", "N", "N", "Ta", "Ta", "Ta", "N", "N", "N", "Cu", "Cu", "Cu", "Cu", "Cu", "Cu", "Cu", "Cu", "Cu", "Cu", "Cu", "Cu", "Cu", "Cu", "Cu", "Cu", "Cu", "Cu", "Cu", "Cu", "Cu", "Cu", "Cu", "Cu", "Cu", "Cu", "Cu", "Cu", "Cu", "Cu", "Cu", "Cu", "Cu", "Cu", "Cu", "Cu", "Cu", "Cu", "Cu", "Cu", "Cu", "Cu", "Cu", "Cu", "Cu", "Cu", "Cu", "Cu", "Cu", "Cu", "Cu", "Cu"], "positions_angstrom": [[2.119, -2.95, 5.5], [6.647, -12.288, 5.5], [4.383, -7.619, 5.5], [2.498, -7.481, 6.058], [0.234, -2.812, 6.058], [4.762, -12.15, 6.058], [-0.659, -6.09, 6.386], [7.552, -10.759, 6.386], [5.288, -6.09, 6.386], [4.543, -4.224, 6.328], [-1.403, -4.224, 6.328], [6.807, -8.893, 6.328], [2.479, -4.6, 6.712], [-3.467, -4.6, 6.712], [4.743, -9.269, 6.712], [1.165, -6.317, 7.314], [-1.099, -1.648, 7.314], [3.429, -10.986, 7.314], [3.079, -8.29, 7.854], [0.815, -3.621, 7.854], [9.025, -8.29, 7.854], [0.981, -8.174, 8.384], [-1.283, -3.505, 8.384], [6.928, -8.174, 8.384], [1.694, -2.048, 8.793], [6.222, -11.386, 8.793], [3.958, -6.717, 8.793], [-2.885, -4.896, 8.791], [5.325, -9.565, 8.791], [3.061, -4.896, 8.791], [0.986, -5.292, 9.193], [9.197, -9.962, 9.193], [3.25, -9.962, 9.193], [-0.213, -7.003, 9.752], [7.998, -11.672, 9.752], [5.734, -7.003, 9.752], [1.655, -8.972, 10.299], [-0.605, -4.292, 10.293], [7.603, -8.965, 10.285], [3.25, -4.192, 10.863], [-2.693, -4.184, 10.854], [5.514, -8.862, 10.849], [2.53, -7.422, 11.269], [0.265, -2.743, 11.271], [4.8, -12.094, 11.26], [1.659, -5.596, 11.253], [-0.6, -0.917, 11.258], [3.922, -10.278, 11.256], [-0.439, -5.968, 11.641], [7.782, -10.639, 11.632], [5.509, -5.984, 11.657], [2.042, -3.011, 12.199], [6.578, -12.34, 12.198], [4.31, -7.692, 12.203], [-2.01, -4.922, 12.771], [6.204, -9.624, 12.738], [3.931, -4.948, 12.799], [1.768, -4.915, 13.316], [10.014, -9.552, 13.322], [4.062, -9.594, 13.309], [1.166, -8.026, 13.735], [-1.105, -3.359, 13.771], [7.113, -8.086, 13.767], [0.2, -6.274, 13.667], [8.445, -10.921, 13.641], [6.184, -6.323, 13.698], [1.787, -1.967, 14.037], [6.391, -11.304, 14.049], [4.072, -6.667, 14.073], [2.969, -8.339, 14.506], [0.737, -3.63, 14.583], [8.921, -8.294, 14.577], [3.482, -8.978, 16.232], [4.047, -6.454, 16.562], [0.968, -8.766, 16.253], [5.204, -11.909, 16.285], [5.896, -9.394, 15.963], [2.708, -11.503, 16.196], [7.796, -12.344, 16.188], [4.697, -14.534, 15.934], [9.619, -15.105, 16.274], [10.263, -12.6, 16.308], [7.202, -14.769, 16.087], [12.139, -15.545, 16.128], [9.076, -17.759, 16.062], [1.96, -10.084, 18.084], [2.497, -7.604, 18.065], [3.094, -4.992, 18.09], [3.763, -13.041, 17.957], [4.37, -10.469, 17.994], [5.031, -8.042, 18.028], [6.235, -13.37, 18.001], [6.825, -10.813, 17.901], [8.102, -16.216, 17.999], [8.701, -13.682, 18.039], [9.287, -11.13, 17.966], [10.549, -16.57, 17.967], [11.168, -14.096, 18.024], [3.458, -9.03, 19.823], [4.068, -6.516, 19.823], [0.996, -8.671, 19.823], [5.308, -11.903, 19.823], [5.919, -9.389, 19.823], [2.847, -11.544, 19.823], [7.769, -12.262, 19.823], [4.698, -14.417, 19.823], [9.62, -15.136, 19.823], [10.231, -12.621, 19.823], [7.159, -14.776, 19.823], [12.081, -15.495, 19.823], [9.009, -17.65, 19.823], [1.922, -10.107, 21.603], [2.532, -7.593, 21.603], [3.143, -5.079, 21.603], [3.772, -12.981, 21.603], [4.383, -10.466, 21.603], [4.993, -7.952, 21.603], [6.233, -13.34, 21.603], [6.844, -10.826, 21.603], [8.084, -16.213, 21.603], [8.695, -13.699, 21.603], [9.305, -11.185, 21.603], [10.545, -16.572, 21.603], [11.156, -14.058, 21.603]]}, "structure_relaxed_by_DFT": {"cell_angstrom": [[-3.682, -4.669, 0.0], [10.474, -9.338, 0.0], [0.0, 0.0, 27.103]], "elements": ["N", "N", "N", "Ta", "Ta", "Ta", "Ta", "Ta", "Ta", "N", "N", "N", "Ta", "Ta", "Ta", "N", "N", "N", "N", "N", "N", "Ta", "Ta", "Ta", "Ta", "Ta", "Ta", "N", "N", "N", "Ta", "Ta", "Ta", "N", "N", "N", "N", "N", "N", "Ta", "Ta", "Ta", "Ta", "Ta", "Ta", "N", "N", "N", "Ta", "Ta", "Ta", "N", "N", "N", "N", "N", "N", "Ta", "Ta", "Ta", "Ta", "Ta", "Ta", "N", "N", "N", "Ta", "Ta", "Ta", "N", "N", "N", "Cu", "Cu", "Cu", "Cu", "Cu", "Cu", "Cu", "Cu", "Cu", "Cu", "Cu", "Cu", "Cu", "Cu", "Cu", "Cu", "Cu", "Cu", "Cu", "Cu", "Cu", "Cu", "Cu", "Cu", "Cu", "Cu", "Cu", "Cu", "Cu", "Cu", "Cu", "Cu", "Cu", "Cu", "Cu", "Cu", "Cu", "Cu", "Cu", "Cu", "Cu", "Cu", "Cu", "Cu", "Cu", "Cu", "Cu", "Cu", "Cu", "Cu", "Cu", "Cu"], "positions_angstrom": [[2.119, -2.95, 5.5], [6.647, -12.288, 5.5], [4.383, -7.619, 5.5], [2.498, -7.481, 6.058], [0.234, -2.812, 6.058], [4.762, -12.15, 6.058], [-0.659, -6.09, 6.386], [7.552, -10.759, 6.386], [5.288, -6.09, 6.386], [4.543, -4.224, 6.328], [-1.403, -4.224, 6.328], [6.807, -8.893, 6.328], [2.479, -4.6, 6.712], [-3.467, -4.6, 6.712], [4.743, -9.269, 6.712], [1.165, -6.317, 7.314], [-1.099, -1.648, 7.314], [3.429, -10.986, 7.314], [3.079, -8.29, 7.854], [0.815, -3.621, 7.854], [9.025, -8.29, 7.854], [0.981, -8.174, 8.384], [-1.283, -3.505, 8.384], [6.928, -8.174, 8.384], [1.694, -2.048, 8.793], [6.222, -11.386, 8.793], [3.958, -6.717, 8.793], [-2.885, -4.896, 8.791], [5.325, -9.565, 8.791], [3.061, -4.896, 8.791], [0.986, -5.292, 9.193], [9.197, -9.962, 9.193], [3.25, -9.962, 9.193], [-0.213, -7.003, 9.752], [7.998, -11.672, 9.752], [5.734, -7.003, 9.752], [1.652, -8.978, 10.285], [-0.611, -4.303, 10.279], [7.604, -8.967, 10.272], [3.245, -4.198, 10.845], [-2.701, -4.191, 10.83], [5.516, -8.864, 10.833], [2.539, -7.419, 11.236], [0.27, -2.745, 11.234], [4.81, -12.085, 11.234], [1.641, -5.594, 11.229], [-0.613, -0.914, 11.225], [3.909, -10.266, 11.227], [-0.451, -5.977, 11.634], [7.777, -10.637, 11.619], [5.505, -5.988, 11.649], [2.046, -3.034, 12.176], [6.584, -12.36, 12.172], [4.316, -7.709, 12.18], [-2.019, -4.948, 12.724], [6.211, -9.632, 12.704], [3.917, -4.972, 12.758], [1.767, -4.921, 13.296], [10.021, -9.554, 13.297], [4.058, -9.596, 13.279], [1.15, -8.042, 13.692], [-1.128, -3.379, 13.716], [7.112, -8.091, 13.728], [0.196, -6.276, 13.615], [8.451, -10.93, 13.569], [6.179, -6.311, 13.632], [1.778, -1.988, 14.029], [6.411, -11.314, 14.036], [4.074, -6.678, 14.058], [2.97, -8.347, 14.449], [0.72, -3.652, 14.529], [8.939, -8.316, 14.534], [3.46, -8.991, 16.183], [4.057, -6.475, 16.527], [0.97, -8.792, 16.193], [5.174, -11.872, 16.218], [5.862, -9.364, 15.886], [2.703, -11.508, 16.139], [7.809, -12.323, 16.129], [4.668, -14.446, 15.938], [9.642, -15.105, 16.224], [10.272, -12.609, 16.239], [7.21, -14.744, 16.024], [12.156, -15.568, 16.061], [9.094, -17.776, 16.008], [1.959, -10.078, 18.011], [2.495, -7.611, 17.994], [3.092, -5.017, 18.024], [3.757, -13.031, 17.885], [4.367, -10.464, 17.931], [5.022, -8.04, 17.968], [6.227, -13.357, 17.916], [6.834, -10.809, 17.826], [8.104, -16.222, 17.905], [8.703, -13.682, 17.96], [9.301, -11.125, 17.877], [10.552, -16.58, 17.894], [11.174, -14.088, 17.944], [3.457, -9.03, 19.719], [4.068, -6.516, 19.719], [0.996, -8.671, 19.719], [5.308, -11.904, 19.719], [5.918, -9.39, 19.719], [2.846, -11.545, 19.719], [7.769, -12.263, 19.719], [4.697, -14.418, 19.719], [9.62, -15.136, 19.719], [10.23, -12.622, 19.719], [7.158, -14.777, 19.719], [12.081, -15.495, 19.719], [9.009, -17.65, 19.719], [1.921, -10.108, 21.499], [2.532, -7.594, 21.499], [3.142, -5.08, 21.499], [3.772, -12.981, 21.499], [4.382, -10.467, 21.499], [4.993, -7.953, 21.499], [6.233, -13.34, 21.499], [6.844, -10.826, 21.499], [8.084, -16.214, 21.499], [8.694, -13.7, 21.499], [9.305, -11.186, 21.499], [10.545, -16.573, 21.499], [11.156, -14.059, 21.499]]}, "run_times": ["search of a film's placings with PET-MAD (124 atoms): 124 s on 16 vCPUs (AMD EPYC).", "r²SCAN+rVV10 relaxation of a slab, 5 runs (52 to 124 atoms): 52 to 531 s each on 16 vCPUs (AMD EPYC, Intel Xeon)."]}